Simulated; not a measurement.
{"formula": "Mn7Pd9", "space_group": "I4/mmm", "property": "dilute substitutional solute", "of": {"solute": "Ga"}, "method": {"name": "r²SCAN supercell, relaxed in a fixed cell and corrected for its strain", "program": "dft", "known_error": "In pure non-magnetic metals, plain r²SCAN missed 22 measured heats of solution by 0.13 eV on average and up to 0.5, 32 changes of volume by 0.6 Å³ and up to 3.8, with transition metals' the worst, and 18 bindings with a vacancy by 0.07 eV and up to 0.2, and all three heats at saturation were 0.3 to 0.7 eV too high; no compound was checked; no magnet was checked in this functional."}, "notes": ["An element's sites are numbered in the order in which the structure lists them.", "The remaining notes are on the crystal's structure and ground state.", "r²SCAN can give a metal moments that are too large, or that the real one lacks, and can choose the wrong order.", "r²SCAN's large moments on Mn made several metals' volumes over 5% too large in our tests."], "values": {"replaces": "Mn", "site": ["Mn", "2a", 0, 0, 0], "heat_of_solution_from_its_element_eV": -1.5, "chemical_potential_of_the_replaced_atom_for_that_heat_from_its_element_eV": -0.88, "heat_of_solution_at_saturation_eV": -0.02, "change_of_volume_Å3_per_solute_atom": -1.3}, "structure": {"cell": {"a": 8.037, "c": 7.321}, "sites": [["Mn", "2a", 0, 0, 0], ["Mn", "4c", 0, 0.5, 0], ["Mn", "8h", 0.2589, 0.2589, 0], ["Pd", "2b", 0, 0, 0.5], ["Pd", "16n", 0, 0.2518, 0.2399]], "relaxed_in": "r²SCAN", "starting_structure": "a calculated one from the Materials Cloud three-dimensional crystals database, as copied in the data set Massive Atomic Diversity"}, "ground_state": {"method": "r²SCAN", "program": "dft", "energy_above_hull_meV_per_atom": 0, "magnetic_order": "ferrimagnetic"}, "notes_on_the_results": {"notes": ["One atom of Ga took the place of one of Mn or Pd in a ferrimagnetic supercell of 64 atoms that repeats every 10.9 Å, and the atoms were relaxed in the fixed cell. Each of five unlike sites was calculated.", "Its heat of solution on Mn1 is −1.50 eV, counted from α-Ga (space group Cmce), so dissolving it gives off heat. That is for the growth of the host that favours the solute most, with a chemical potential, counted from the element at 0 K, of −0.88 eV for Mn, in equilibrium with solid MnPd₂ from the Materials Project. The heat would be −1.34 eV on Mn2, −1.24 eV on Mn3, −1.22 eV on Pd1 and −0.19 eV on Pd2, in the growth that favours each. So those differences needn't be site preferences. The Ga prefers the site of Mn1 to that of Pd1 by 0.40 eV where the host is grown poorest in Mn, and the site of Mn1 to that of Pd1 by 0.14 eV where it is poorest in Pd. At saturation the heat on Mn1 is −0.02 eV, with chemical potentials, counted from the elements at 0 K, of −1.34 eV for Ga and −0.74 eV for Mn, in equilibrium with solid MnPd from the Materials Project and solid Mn₂Pd₅Ga from Alexandria. That heat depends on how stable solid Mn₂Pd₅Ga really is, for which only a predicted structure was used. With little or no cost even then, it may dissolve far beyond the dilute limit, or form a compound that isn't listed.", "With the Ga on Mn1, relaxing moves the nearest atoms: 8 Pd by 0.05 Å inwards; 4 Mn by 0.05 Å outwards. The Ga stays on the site, and as nearest neighbours has 8 Pd at 2.63 Å and 4 Mn at 3.00 Å. By the cell's stress and the host's bulk modulus, each atom of Ga would shrink the crystal by 1.3 Å³, or 9% of a mean atom's volume. The Ga has next to no moment. It changes the crystal's net moment by +5.03 μB.", "On Mn2 the Ga would change the volume by −1.1 Å³, and has 8 Pd at 2.61 to 2.74 Å and 4 Mn at 2.89 Å. On Mn3 it would change the volume by −1.1 Å³, and has 9 Pd at 2.68 to 2.73 Å and 3 Mn at 2.89 to 3.03 Å. On Pd1 it would change the volume by −2.5 Å³, and has 8 Pd at 2.69 Å and 4 Mn at 2.87 Å. On Pd2 it would change the volume by −1.0 Å³, and has 5 Pd at 2.60 to 2.77 Å and 7 Mn at 2.73 to 2.82 Å.", "No site between the atoms was calculated. Each cell was relaxed again after the Ga had been pushed 0.3 Å off its place, so that no symmetry could hold it. That gained no more than 0.02 eV. A lower form may still have been missed. Zero-point motion and the entropy of vibrations are left out."]}, "run_times": {"this_property": ["Choice of a supercell: 1 s on 16 vCPUs (AMD EPYC).", "r²SCAN single point (16 atoms, 576 k-points, spin-polarised): 16 s on 16 vCPUs (AMD EPYC).", "r²SCAN single point, 7 runs (spin-polarised): from 26 s (16 atoms, 576 k-points) to 6.4 min (64 atoms, 144 k-points) on 16 vCPUs (AMD EPYC), summing to 20 min.", "r²SCAN relaxation in a fixed cell, 15 runs (64 atoms, 16 k-points, spin-polarised): from 37 s (4 steps) to 3.2 min (5 steps) on 16 vCPUs (AMD EPYC), summing to 24 min.", "Together these used 12 vCPU-hours.", "Its runs, timed or not, include those on the perfect crystal, but not any shared ones behind its elements' energies and its competing phases."]}}